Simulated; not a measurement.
{"formula": "CsNa3TiO4", "space_group": "P-1", "property": "refractive index and optical absorption", "method": {"name": "r²SCAN by independent particles, moved to HSE06's gap, without excitons, local fields, phonons or spin–orbit coupling", "program": "dft", "known_error": "In our tests on 54 crystals with direct gaps over 1.2 eV, it missed the refractive index measured below the gap by 3% on average, while Abbe numbers were about a quarter too high, and absorption near the edge was often only half the measured."}, "notes": ["The onsets share the error of HSE06's gap. In our tests on 35 oxides of early transition metals to which it gave over 4 eV, HSE06's gap was always wider than the measured one, mostly an edge of absorption, by 1.0 eV on average.", "The remaining notes are on the crystal's structure and ground state.", "In a wide-gap oxide of Ti, V, Nb, Ta, Mo or W, the gap in r²SCAN is typically 0 to 15% below the measured edge of absorption, by our tests."], "values": {"refractive_index_at_long_wavelengths": 1.72, "electronic_permittivity": 2.95, "refractive_index_at_589_nm": 1.75, "refractive_index_at_589_nm_by_polarisation": {"at 31° from b": 1.74, "at 25° from c": 1.75, "nearly perpendicular to the bc plane": 1.76}, "birefringence_at_long_wavelengths": 0.014, "birefringence_at_589_nm": 0.015, "abbe_number": 35, "onset_of_direct_absorption_at_1_per_μm_eV": 5.83, "onset_above_band_gap_eV": 0.7, "onset_of_direct_absorption_at_10_per_μm_eV": 6.29, "direct_absorption_at_589_nm_per_μm": 0, "efficiency_of_an_ideal_solar_cell_0.5_μm_thick_by_direct_absorption_percent": 0.0}, "structure": {"cell": {"a": 6.505, "b": 8.524, "c": 11.312, "alpha": 82.15, "beta": 75.88, "gamma": 79.44}, "sites": [["Cs", "2i", 0.0285, 0.3812, 0.3759], ["Cs", "2i", 0.0475, 0.1384, 0.1261], ["Na", "2i", 0.1845, 0.4441, 0.8971], ["Na", "2i", 0.2044, 0.1664, 0.646], ["Na", "2i", 0.1997, 0.9433, 0.3958], ["Na", "2i", 0.4294, 0.0425, 0.8749], ["Na", "2i", 0.4613, 0.5702, 0.3746], ["Na", "2i", 0.4953, 0.334, 0.1081], ["Ti", "2i", 0.1667, 0.7153, 0.145], ["Ti", "2i", 0.4204, 0.7881, 0.6371], ["O", "2i", 0.1133, 0.2007, 0.8543], ["O", "2i", 0.1816, 0.7145, 0.3045], ["O", "2i", 0.181, 0.9185, 0.6024], ["O", "2i", 0.2012, 0.518, 0.0875], ["O", "2i", 0.3315, 0.6225, 0.7476], ["O", "2i", 0.3516, 0.8377, 0.0404], ["O", "2i", 0.4133, 0.3109, 0.4955], ["O", "2i", 0.4284, 0.1141, 0.2854]], "relaxed_in": "r²SCAN", "starting_structure": "a calculated one from the Materials Project"}, "ground_state": {"method": "r²SCAN", "program": "dft", "energy_above_hull_meV_per_atom": 0, "magnetic_order": "none"}, "notes_on_the_results": {"notes": ["Every transition is moved up by 0.92 eV, which makes the least direct gap 5.25 eV, as in HSE06. The band gap in HSE06 is 5.13 eV, and without phonons nothing is absorbed between the two.", "The transition across r²SCAN's least direct gap, at Γ, is forbidden or nearly so: its Kane energy 2|p|²/m is under 0.01 eV. The first transition at that point whose mean Kane energy is 1 eV or more lies 1.40 eV higher.", "Direct absorption that is under 1 per μm, but can still matter in a thick piece, begins at the least direct gap of 5.25 eV.", "The polarisations' onsets lie close together: their spread, from where one reaches 1 per μm to where all do, is 0.07 eV.", "Up to 12 eV, the mean ε₂, smoothed by 0.1 eV, has peaks of 3.9 at 6.7 eV and 5.3 at 8.5 eV."]}, "run_times": {"this_property": ["HSE06 single point with band energies (36 atoms, 12 k-points, bands at 6 k-points): 41 s on 16 vCPUs (AMD EPYC).", "r²SCAN single point with independent-particle optics (36 atoms, 32 k-points, 285 bands, k·p interpolation between the k-points): 73 s on 16 vCPUs (AMD EPYC).", "r²SCAN single point with independent-particle optics (36 atoms, 32 k-points, 1 k-point for the optics, 87 empty bands): 33 s on 16 vCPUs (AMD EPYC).", "Together these used 39 vCPU-minutes."]}}